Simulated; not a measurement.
{"formula": "CaYAlO4", "space_group": "I4mm", "property": "band gap", "method": {"name": "HSE06, without phonons or spin–orbit coupling, but for the values that name the coupling", "program": "dft"}, "notes": ["Coordinates of k are in the reciprocal axes of the conventional cell."], "structure": {"cell": {"a": 3.639, "c": 11.803}, "sites": [["Ca", "2a", 0, 0, 0], ["Y", "2a", 0, 0, 0.2847], ["Al", "2a", 0, 0, 0.6378], ["O", "2a", 0, 0, 0.4735], ["O", "2a", 0, 0, 0.8108], ["O", "4b", 0, 0.5, 0.1487]], "relaxed_in": "r²SCAN", "starting_structure": "a calculated one from the Materials Project"}, "values": {"band_gap_eV": 5.14, "gap_type": "indirect", "valence_top_at": "zone-boundary point k = (0.5, 0.5, 0.5)", "conduction_bottom_at": "zone-boundary point k = (0, 0, 1)", "least_direct_gap_eV": 5.75, "least_direct_gap_at": "zone-boundary point k = (0, 0, 1)", "band_gap_with_spin_orbit_eV": 5.14}, "ground_state": {"method": "r²SCAN", "program": "dft", "energy_above_hull_meV_per_atom": 16, "band_gap_eV": 4.09, "magnetic_order": "none"}, "notes_on_the_results": {"notes": ["Spin–orbit coupling doesn't change the gap in r²SCAN on this structure, and so is taken not to change HSE06's."], "on_the_method": {"known_error": "In our tests on crystals other than halides to which it gave 4 to 6 eV, HSE06 missed 14 measured band gaps by 0.4 eV on average, nearly always too narrow, and 28 edges of absorption by as much, either way."}}, "run_times": {"this_property": ["HSE06 single point with band energies (7 atoms, 75 k-points, bands at 5 k-points): 29 s on 16 vCPUs (Intel Xeon).", "r²SCAN+SOC single point with band energies (7 atoms, 147 k-points, with a search for the band edges over many further k-points): 11 s on 16 vCPUs (AMD EPYC).", "Together these used 11 vCPU-minutes.", "Of these, the runs added for a study of the band edges with spin–orbit coupling (methods run: r²SCAN+SOC) used 2.9 vCPU-minutes.", "A calculation may also rest on runs that weren't added for it."]}}